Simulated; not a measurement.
{"formula": "Ba6PtAu2O", "space_group": "P2_1/c", "property": "plasma frequency and Fermi velocity", "method": {"name": "r²SCAN", "program": "The DFT code and BoltzTraP2 26.3.1", "known_error": "In our tests on 28 metals, its plasma frequencies missed the measured ones by 13% in the median and were mostly too high, most of all in the magnets Fe and FeSn, at 1.7 and 2.6 times the measured."}, "notes": ["BoltzTraP2 interpolated the bands from 1650 irreducible k-points. The sums over the Fermi surface are at 300 K, without spin–orbit coupling. The plasma frequency is Drude's, unscreened. All electrons are taken to have one mean free path λ, which isn't calculated. Correlations that make electrons heavier are left out."], "structure": {"cell": {"a": 7.606, "b": 8.327, "c": 13.447, "beta": 124.23}, "sites": [["Ba", "4e", 0.1426, 0.1753, 0.4431], ["Ba", "4e", 0.2691, 0.6975, 0.4401], ["Ba", "4e", 0.3817, 0.0329, 0.2651], ["Pt", "2a", 0, 0, 0], ["Au", "4e", 0.207, 0.0972, 0.7493], ["O", "2d", 0.5, 0, 0.5]], "relaxed_in": "r²SCAN", "starting_structure": "a calculated one from the Alexandria database"}, "values": {"plasma_frequency_eV": 1.75, "rms_fermi_velocity_1e5_m_per_s": 2.69, "resistivity_times_mean_free_path_1e-16_ohm_m2": 46.3, "lowest_plasma_frequency_eV": 1.53, "highest_plasma_frequency_eV": 2.02, "resistivity_times_mean_free_path_along_best_axis_1e-16_ohm_m2": 36.2, "resistivity_times_mean_free_path_along_worst_axis_1e-16_ohm_m2": 59.3}, "ground_state": {"method": "r²SCAN", "program": "dft", "energy_above_hull_meV_per_atom": 55, "magnetic_order": "none"}, "notes_on_the_results": {"notes": ["The plasma frequency is 2.02 eV at 10° from a, 1.66 along b and 1.53 at 10° from the normal to the ab plane, with a root mean square of 1.75. On their own k-mesh, these sums have 0.57 states per eV and atom at the Fermi level.", "The resistivity times λ is 36.2 × 10⁻¹⁶ Ω m² at 10° from a, 49.4 along b and 59.3 at 10° from the normal to the ab plane, with a harmonic mean of 46.3."]}, "run_times": {"this_property": ["r²SCAN single point with band energies, 11 runs (20 atoms, 72 k-points): from 40 s (bands at 95 k-points) to 3.3 min (bands at 320 k-points) on 16 vCPUs (Intel Xeon), summing to 17 min.", "BoltzTraP2, band interpolation and Boltzmann transport, 5 runs (20 atoms, 9 bands): from 4 s (33 irreducible k-points) to 12 s (1,650 irreducible k-points) on 4 vCPUs (Intel Xeon), summing to 29 s.", "Together these used 4.7 vCPU-hours."]}}